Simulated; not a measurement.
{"formula": "SrInSe2", "space_group": "P1", "property": "refractive index and optical absorption", "method": {"name": "r²SCAN+rVV10 by independent particles, moved to HSE06's gap, without excitons, local fields, phonons or spin–orbit coupling", "program": "dft", "known_error": "In our tests on 54 crystals with direct gaps over 1.2 eV, it missed the refractive index measured below the gap by 3% on average, while Abbe numbers were about a quarter too high, and absorption near the edge was often only half the measured."}, "notes": ["The onsets share the error of HSE06's gap. In our tests on 150 semiconductors to which it gave 1 to 4 eV, HSE06 missed the measured gap by 0.3 eV on average, and was up to about 1 eV too narrow in ionic ones.", "Coordinates of k are in the reciprocal axes of the conventional cell.", "The remaining notes are on the crystal's structure and ground state.", "The gap in r²SCAN+rVV10 is typically 20 to 30% too narrow, by our tests."], "caution": "Some of these results are doubtful; see the notes after them.", "structure": {"cell": {"a": 4.191, "b": 7.763, "c": 8.755, "alpha": 115.24, "beta": 92.8, "gamma": 99.74}, "sites": [["Sr", "1a", 0, 0, 0], ["Sr", "1a", 0.2256, 0.6033, 0.3638], ["In", "1a", 0.7335, 0.1762, 0.5769], ["In", "1a", 0.7676, 0.467, 0.9042], ["Se", "1a", 0.213, 0.2041, 0.4059], ["Se", "1a", 0.3752, 0.718, 0.0461], ["Se", "1a", 0.6295, 0.3206, 0.1181], ["Se", "1a", 0.8048, 0.8657, 0.617]], "relaxed_in": "r²SCAN+rVV10", "starting_structure": "a calculated one from the Alexandria database"}, "values": {"refractive_index_at_long_wavelengths": 2.49, "electronic_permittivity": 6.2, "refractive_index_at_589_nm": 2.83, "refractive_index_at_589_nm_by_polarisation": {"at 14° from a": 2.73, "at 22° from b": 2.76, "at 41° from c": 3.01}, "birefringence_at_long_wavelengths": 0.108, "birefringence_at_589_nm": 0.28, "abbe_number": null, "onset_of_direct_absorption_at_1_per_μm_eV": 1.81, "onset_above_band_gap_eV": 0.05, "onset_of_direct_absorption_at_10_per_μm_eV": 2.88, "direct_absorption_at_589_nm_per_μm": 3.1, "efficiency_of_an_ideal_solar_cell_0.5_μm_thick_by_direct_absorption_percent": 25.4}, "ground_state": {"method": "r²SCAN+rVV10", "program": "dft", "energy_above_hull_meV_per_atom": 113, "magnetic_order": "none"}, "notes_on_the_results": {"notes": ["Every transition is moved up by 0.35 eV, which makes the least direct gap 1.76 eV, as in HSE06. That is also its band gap.", "The transition across r²SCAN+rVV10's least direct gap, at the zone-boundary point k = (0, 0, 0.5), is allowed: its Kane energy 2|p|²/m is 1.85 eV, as a mean over polarisations.", "Some polarisation reaches 1 per μm at 1.77 eV, and at 2.33 eV all of them do, a spread of 0.57 eV. The first polarisation lies at 33° from c and the last at 25° from a, 86° apart.", "Up to 9 eV, the mean ε₂, smoothed by 0.1 eV, has a peak of 8.2 at 4.9 eV.", "Light of 589 nm lies above the direct gap, so the index there is the real part of a complex one, which we haven't tested and which can change fast with the wavelength. The mean index rises by 0.0740 from 656 to 486 nm, for an Abbe number of 24.7, which doesn't count, since the crystal absorbs at or near those wavelengths.", "Sunlight (AM1.5G) offers 20.8 mA/cm² above the band gap of 1.76 eV, of which a film 500 nm thick on a mirror, with no reflection at its front, absorbs 18.9. With only the radiative loss of a perfect absorber with that gap, a film's efficiency would be 25.4%."]}, "run_times": {"this_property": ["HSE06 single point with band energies (8 atoms, 72 k-points, bands at 4 k-points): 56 s on 16 vCPUs (AMD EPYC).", "r²SCAN+rVV10 single point with independent-particle optics (8 atoms, 72 k-points, 110 bands, k·p interpolation between the k-points): 2.1 min on 4 vCPUs (Intel Xeon).", "r²SCAN+rVV10 single point with independent-particle optics (8 atoms, 72 k-points, 1 k-point for the optics, 24 empty bands): 84 s on 4 vCPUs (Intel Xeon).", "Together these used 29 vCPU-minutes."]}}